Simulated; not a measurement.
{"formula": "BiCoS", "space_group": "P2_13", "property": "effective masses", "method": {"name": "r²SCAN without spin–orbit coupling or phonons, as the bare bands' conductivity masses, averaged over each edge's carriers at 300 K", "program": "The DFT code and BoltzTraP2 26.3.1", "known_error": "We have no test on the edges of a gap that may lie between d levels, whose masses depend strongly on the functional."}, "notes": ["The distance to the next band is the least at one k-point, among the states within 0.1 eV of the edge.", "Spin–orbit coupling on its heavy atoms can change the masses markedly.", "Coordinates of k are in the reciprocal axes of the conventional cell.", "The remaining notes are on the crystal's structure and ground state.", "Without spin–orbit coupling, the gap in r²SCAN of a compound of Pb, Bi or Po can be far wider than the real one, as it is in PbTe and Bi₂Te₃.", "With spin–orbit coupling a gap in r²SCAN is usually too narrow, so it needn't be nearer the real one than the gap without."], "caution": "Some of these results are doubtful; see the notes after them.", "values": {"electron_mass_mₑ": 2.6, "electron_density_of_states_mass_mₑ": 6.1, "effective_density_of_conduction_states_at_300_K_per_cm3": 3.8e+20, "conduction_bottom_at": "near k = (0.15, 0, 0)", "distance_to_the_next_conduction_band_eV": 0.0, "hole_mass_mₑ": 0.56, "hole_density_of_states_mass_mₑ": 2.8, "effective_density_of_valence_states_at_300_K_per_cm3": 1.2e+20, "valence_top_at": "near k = (0.33, 0, 0.3)", "distance_to_the_next_valence_band_eV": 0.31}, "structure": {"cell": {"a": 5.957}, "sites": [["Bi", "4a", 0.3659, 0.3659, 0.3659], ["Co", "4a", 0.0267, 0.0267, 0.0267], ["S", "4a", 0.6227, 0.6227, 0.6227]], "relaxed_in": "r²SCAN", "starting_structure": "a calculated one from the Alexandria database"}, "ground_state": {"method": "r²SCAN", "program": "dft", "energy_above_hull_meV_per_atom": 157, "magnetic_order": "none"}, "notes_on_the_results": {"notes": ["The gap of these bands, 0.44 eV, is well under HSE06's with spin–orbit coupling, 0.75, but HSE06 can overstate the gaps of such compounds, so either may be the nearer.", "The remaining notes are on the crystal's structure and ground state.", "Another structure of this formula, one built by analogy with a form of CoSbS, in space group Pbca, lies 16 meV per atom below the crystal."]}, "run_times": {"this_property": ["r²SCAN single point with band energies, 2 runs (12 atoms, 108 k-points): 11 s (bands at 22 k-points) and 11 s (bands at 2 k-points) on 4 vCPUs (AMD EPYC).", "r²SCAN single point with band energies, 5 runs (12 atoms, 108 k-points): from 15 s (bands at 135 k-points) to 34 s (bands at 320 k-points) on 16 vCPUs (AMD EPYC), summing to 2.1 min.", "BoltzTraP2, band interpolation and Boltzmann transport (12 atoms, 8 bands, 561 irreducible k-points): 14 s on 4 vCPUs (AMD EPYC).", "Together these used 36 vCPU-minutes."]}}